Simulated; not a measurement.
{"formula": "ZnSc2O4", "space_group": "Fd-3m", "property": "point defect", "of": {"defect": "interstitial O"}, "method": {"name": "HSE06 supercell at one k-point, with the atoms held where r²SCAN left them after a search in PBEsol, and corrected for its size", "program": "VASP 6.6.1, with our DFT code for the band gap and the permittivities, and pydefect 0.10.1 for the correction", "known_error": "This sort of defect wasn't checked systematically, but donors' levels deeper than 0.1 eV were 0.3 eV from measured ones on average, and anion vacancies' 0.5 eV."}, "notes": ["Each charge's spin was chosen at a k-point that splits degenerate levels, and in PBEsol unless another came close there, so a higher one may be the true one. Only its likeliest places were calculated, so a lower one may have been missed. Only the nearest neighbours are listed, so longer bonds may be left out.", "The remaining notes are on the crystal's structure and ground state.", "The gap in r²SCAN is typically 20 to 30% too narrow, by our tests."], "caution": "Some of these results are doubtful; see the notes after them.", "values": {"host_band_gap_eV": 4.88, "stable_charges": [1, 0, -2], "transition_levels": [{"charges": "+1/0", "above_valence_band_eV": 1.13, "below_conduction_band_eV": 3.75}, {"charges": "0/-2", "above_valence_band_eV": 3.27, "below_conduction_band_eV": 1.61}]}, "structure": {"origin_choice": 2, "cell": {"a": 8.727}, "sites": [["Zn", "8a", 0.125, 0.125, 0.125], ["Sc", "16d", 0.5, 0.5, 0.5], ["O", "32e", 0.2587, 0.2587, 0.2587]], "relaxed_in": "r²SCAN", "starting_structure": "a calculated one from the Open Quantum Materials Database"}, "ground_state": {"method": "r²SCAN", "program": "our DFT code", "energy_above_hull_meV_per_atom": 41, "magnetic_order": "none"}, "notes_on_the_results": {"notes": ["Charges from +2 to −2 were calculated, in a supercell of 84 atoms whose images lie 10.7 Å apart. There, at one mean-value k-point, away from Γ, VASP relaxed 18 defect structures with PBEsol, and then, with r²SCAN, the best at each charge that the defect held. A relaxation stops, often at its first step in the second functional, once it is predicted to gain under 4 meV more in the first or 8 meV in the second, and that gain is counted. One that runs out of steps may have up to 50 meV left. The size correction (after Kumagai and Oba) uses a static permittivity of 15.5.", "VASP then ran HSE06 on five of the defect's structures and on the perfect cell, with the atoms held. Those are the states that were stable in r²SCAN or might become so, and the hybrid hasn't tested any other charge. The valence-band top is the perfect cell's highest level, moved by r²SCAN's step from its k-point to the true top, and the gap of 4.9 eV is HSE06's by our DFT code.", "As the Fermi level rises through the gap, the defect's charge goes from +1 to 0, then −2. (+1/0) lies 1.13 eV above the valence-band top and 3.75 eV below the conduction-band bottom. (0/−2) lies 3.27 eV above the valence-band top and 1.61 eV below the conduction-band bottom. It takes more than one electron at once (negative U), and there the charge −1 lies 0.32 eV higher.", "Counting from the valence-band top, the study from r²SCAN's energies, in the same gap, has (+2/+1) at 0.17 eV; (+1/0) at 1.12 eV; (0/−2) at 3.09 eV. Not all of that study's levels are settled.", "At a charge of −2, it has 2 Zn at 1.91 to 2.04 Å, 2 Sc at 2.08 Å and 3 O at 2.19 to 2.33 Å. At a charge of 0, it has 1 O at 1.51 Å, and one O atom has moved 0.8 Å away from it. At a charge of +1, with one unpaired electron and 85% of the atoms' spin on two O, it has 1 O at 1.37 Å, and one O atom has moved 0.8 Å away from it.", "At a charge of +1, HSE06 leaves a force of 1.3 eV/Å, net of any in the perfect cell, on an atom, so that state might gain up to some tenths of an eV by relaxing.", "HSE06 often makes so wide a gap too narrow, by a few tenths of an eV or, in the widest, by over 2 eV, so levels may lie further from one edge or both than is given, and one just inside the true gap may be missed."]}, "run_times": {"this_property": ["Our DFT code, r²SCAN single point (14 atoms, 4×4×4 k-mesh): 3 s on 4 vCPUs (AMD EPYC 9R45).", "Our DFT code, HSE06 single point (14 atoms, 3×3×3 k-mesh): 9 s on 16 vCPUs (AMD EPYC).", "Our DFT code, r²SCAN single point with band energies (14 atoms, 5×5×5 k-mesh, bands at 4 k-points): 6 s on 4 vCPUs (Intel Xeon Platinum 8375C).", "Our DFT code, r²SCAN DFPT Γ-point phonons, permittivity and Born charges with their ground state (14 atoms, 4×4×4 k-mesh, further k-points of its own for the field's response): 87 s on 4 vCPUs (Intel Xeon Platinum 8375C).", "pydefect, finite-size charge corrections, 21 runs: 2 to 3 s each on 4 vCPUs (AMD EPYC), summing to 49 s.", "Its runs, timed or not, include those on the perfect crystal, and the semilocal search for the defect's structures."]}}